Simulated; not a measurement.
{"formula": "Cu3PS4", "space_group": "Pmn2_1", "property": "formation and cohesive energy", "units": {"formation energy": "eV per atom", "cohesive energy": "eV per atom"}, "notes": ["The measured volume is a single paper's, mostly at room temperature, and other papers' can differ from it by 1 or 2%.", "These energies are for 0 K, without zero-point motion, and without spin–orbit coupling unless their method names it.", "The starting structure is a measured one from the Crystallography Open Database, with 16 atoms in the primitive cell.", "A method without structure_from relaxed the crystal itself. Its time sums all of its runs on this crystal, with any search of magnetic orders. A method with structure_from starts from that ground state, whose runs its time leaves out, and so does one with relaxed_again_from, which then relaxes the crystal by its own method. Runs on elements and free atoms, which many crystals share, are mostly left out too. Machines differ, so like runs' times can differ severalfold. K-points are counted before symmetry."], "calculated": {"the local density approximation": [{"method": "LDA", "program": "our DFT code", "notes": ["Its PAW files were made for PBE, and in tests two programs' LDA formation energies typically differed by 0.01 eV per atom, and by 0.02 in oxides."], "values": {"formation energy": -0.36}, "vCPU_hours": 0.17, "longest_run": "Our DFT code, LDA single point with band energies (16 atoms, 36 k-points, bands at 72 k-points): 39 s on 4 vCPUs (Intel Xeon)"}], "GGAs": [{"method": "BLYP", "program": "our DFT code", "values": {"formation energy": -0.275}, "vCPU_hours": 0.35, "longest_run": "Our DFT code, BLYP single point (16 atoms, 150 k-points): 43 s on 4 vCPUs (Intel Xeon)"}, {"method": "PBE", "program": "VASP 6.6.1", "values": {"formation energy": -0.278}}, {"method": "PBE", "program": "our DFT code", "values": {"formation energy": -0.279}, "vCPU_hours": 0.25, "longest_run": "Our DFT code, PBE single point (16 atoms, 150 k-points): 42 s on 4 vCPUs (Intel Xeon)"}, {"method": "PBEsol", "program": "our DFT code", "values": {"formation energy": -0.325}, "vCPU_hours": 0.17, "longest_run": "Our DFT code, PBEsol single point with band energies (16 atoms, 36 k-points, bands at 72 k-points): 44 s on 4 vCPUs (Intel Xeon)"}, {"method": "PBEsol", "program": "VASP 6.6.1", "values": {"formation energy": -0.323}}, {"method": "revPBE", "program": "our DFT code", "values": {"formation energy": -0.217}, "vCPU_hours": 0.31, "longest_run": "Our DFT code, revPBE single point (16 atoms, 150 k-points): 44 s on 4 vCPUs (Intel Xeon)"}, {"method": "RPBE", "program": "our DFT code", "values": {"formation energy": -0.209}, "vCPU_hours": 0.29, "longest_run": "Our DFT code, RPBE single point (16 atoms, 192 k-points): 45 s on 4 vCPUs (Intel Xeon)"}], "GGAs with dispersion forces": [{"method": "BEEF-vdW", "program": "VASP 6.6.1", "values": {"formation energy": -0.269}}, {"method": "optB86b-vdW", "program": "VASP 6.6.1", "values": {"formation energy": -0.308}}, {"method": "optB88-vdW", "program": "VASP 6.6.1", "values": {"formation energy": -0.322}}, {"method": "PBE+D3", "program": "our DFT code", "values": {"formation energy": -0.288}, "vCPU_hours": 0.2, "longest_run": "Our DFT code, PBE+D3 single point with band energies (16 atoms, 36 k-points, bands at 72 k-points): 44 s on 4 vCPUs (Intel Xeon)"}, {"method": "rev-vdW-DF2", "program": "VASP 6.6.1", "values": {"formation energy": -0.317}}, {"method": "revPBE+D3", "program": "our DFT code", "values": {"formation energy": -0.261}, "vCPU_hours": 0.2, "longest_run": "Our DFT code, revPBE+D3 single point with band energies (16 atoms, 36 k-points, bands at 72 k-points): 46 s on 4 vCPUs (Intel Xeon)"}, {"method": "rVV10", "program": "VASP 6.6.1", "values": {"formation energy": -0.303}}, {"method": "vdW-DF-cx", "program": "VASP 6.6.1", "values": {"formation energy": -0.305}}, {"method": "vdW-DF2", "program": "VASP 6.6.1", "values": {"formation energy": -0.318}}, {"method": "vdW-DF3-opt2", "program": "VASP 6.6.1", "values": {"formation energy": -0.322}}], "meta-GGAs": [{"method": "LAK", "program": "VASP 6.6.1", "values": {"formation energy": -0.413}}, {"method": "MS2", "program": "VASP 6.6.1", "values": {"formation energy": -0.216}}, {"method": "OFR2", "program": "VASP 6.6.1", "notes": ["In our tests this functional took one or more elements, which it isn't run on, to energies that seem too low by over 0.1 eV per atom. A compound could do the same."], "values": {"formation energy": -0.314}}, {"method": "revTPSS", "program": "VASP 6.6.1", "notes": ["In our tests this functional took one or more elements, which it isn't run on, to energies that seem too low by over 0.1 eV per atom. A compound could do the same."], "values": {"formation energy": -0.158}}, {"method": "r²SCAN", "program": "our DFT code", "values": {"formation energy": -0.372, "cohesive energy": 3.73}, "vCPU_hours": 0.097, "longest_run": "Our DFT code, r²SCAN single point (16 atoms, 150 k-points): 17 s on 4 vCPUs (AMD EPYC)"}, {"method": "r²SCAN", "program": "VASP 6.6.1", "values": {"formation energy": -0.375, "cohesive energy": 3.72}}, {"method": "r²SCAN", "program": "ABINIT 10.8.3", "values": {"formation energy": -0.368}}, {"method": "r²SCAN+D3", "program": "our DFT code", "values": {"formation energy": -0.368}, "vCPU_hours": 0.18, "longest_run": "Our DFT code, r²SCAN+D3 single point (16 atoms, 150 k-points): 32 s on 4 vCPUs (AMD EPYC)"}, {"method": "r²SCAN+D4", "program": "our DFT code", "values": {"formation energy": -0.378}, "vCPU_hours": 0.21, "longest_run": "Our DFT code, r²SCAN+D4 single point (16 atoms, 36 k-points, spin-polarised): 45 s on 4 vCPUs (Intel Xeon)"}, {"method": "r²SCAN+rVV10", "program": "our DFT code", "values": {"formation energy": -0.376, "cohesive energy": 3.91}, "vCPU_hours": 0.29, "longest_run": "Our DFT code, r²SCAN+rVV10 single point with band energies (16 atoms, 36 k-points, bands at 72 k-points): 2.2 min on 4 vCPUs (AMD EPYC 7R43)"}, {"method": "r²SCAN-L", "program": "VASP 6.6.1", "notes": ["In our tests this functional took one or more elements, which it isn't run on, to energies that seem too low by over 0.1 eV per atom. A compound could do the same."], "values": {"formation energy": -0.327}}, {"method": "SCAN", "program": "VASP 6.6.1", "values": {"formation energy": -0.366}}], "hybrid functionals": [{"method": "B3LYP", "program": "our DFT code", "values": {"formation energy": -0.394}, "vCPU_hours": 0.8, "longest_run": "Our DFT code, B3LYP relaxation (16 atoms, 3×3×3 k-mesh, 6 steps): 91 s on 16 vCPUs (Intel Xeon)"}, {"method": "HSE06", "program": "our DFT code", "values": {"formation energy": -0.404}, "vCPU_hours": 0.57, "longest_run": "Our DFT code, HSE06 relaxation (16 atoms, 3×3×3 k-mesh, 5 steps): 54 s on 16 vCPUs (Intel Xeon)"}, {"method": "HSE06+D3", "program": "our DFT code", "values": {"formation energy": -0.391}, "vCPU_hours": 0.94, "longest_run": "Our DFT code, HSE06+D3 relaxation (16 atoms, 3×3×3 k-mesh, 5 steps): 74 s on 16 vCPUs (Intel Xeon)"}, {"method": "HSEsol", "program": "our DFT code", "values": {"formation energy": -0.436}, "vCPU_hours": 1.3, "longest_run": "Our DFT code, HSEsol relaxation (16 atoms, 3×3×3 k-mesh, 6 steps): 3.0 min on 16 vCPUs (AMD EPYC)"}, {"method": "PBE0", "program": "our DFT code", "values": {"formation energy": -0.412}, "vCPU_hours": 0.83, "longest_run": "Our DFT code, PBE0 relaxation (16 atoms, 3×3×3 k-mesh, 6 steps): 75 s on 16 vCPUs (AMD EPYC)"}, {"method": "r²SCAN0", "program": "our DFT code", "values": {"formation energy": -0.481}, "vCPU_hours": 0.6, "longest_run": "Our DFT code, r²SCAN single point (16 atoms, 192 k-points): 46 s on 4 vCPUs (Intel Xeon)"}, {"method": "r²SCANh", "program": "our DFT code", "values": {"formation energy": -0.415}, "vCPU_hours": 0.41, "H100_GPU_hours": 0.0015, "longest_run": "Our DFT code, r²SCAN single point with band energies (16 atoms, 36 k-points, bands at 27 k-points): 65 s on 4 vCPUs (AMD EPYC 7R43)"}]}, "without_a_value": [{"methods": ["AM05 in VASP"], "why": "It ran, and gave no value of this that we count. Its report says: Elemental S couldn't be calculated in AM05, so there is no formation energy."}], "notes_on_the_results": {"notes_on_several_methods": [{"methods": "all", "note": "Its formation energy is from fcc Cu (space group Fm-3m), black P (space group Cmce; measured enthalpies usually start from red P or else from white P, which lies higher) and orthorhombic S₈ (space group Fddd)."}]}}